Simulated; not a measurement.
{"formula": "Ac2NiMnO6", "space_group": "C2/m", "property": "band gap and magnetic moments under pressure", "method": {"name": "r²SCAN+U (U = 2.4 eV on Ni and 1.7 eV on Mn), from cells of slightly less and more volume with the shape and atoms relaxed, at 0 K", "program": "dft", "known_error": "In our tests of r²SCAN on nine mostly stiff crystals without moments, the gap's dE/d ln V was on average 1.0 eV from the measured one and its dE/dP 7 meV per GPa, though a soft crystal's error per GPa can be many times that, and those tests say nothing of a magnet's slopes."}, "notes": ["The slopes leave out spin–orbit coupling, which can change them.", "The remaining notes are on the crystal's structure and ground state.", "In our tests on oxides, the gap in r²SCAN with a U missed measured ones by 0.5 eV on average, and was about as often too wide as too narrow.", "r²SCAN+U can choose the wrong magnetic order, or give one to a crystal that really has none."], "caution": "Some of these results are doubtful; see the notes after them.", "structure": {"cell": {"a": 9.626, "b": 5.552, "c": 5.577, "beta": 125.38}, "sites": [["Ni", "2a", 0, 0, 0], ["Mn", "2d", 0, 0.5, 0.5], ["Ac", "4i", 0.25, 0, 0.7496], ["O", "4i", 0.2578, 0, 0.2272], ["O", "8j", 0.0156, 0.2574, 0.2738]], "relaxed_in": "r²SCAN+U (U = 2.4 eV on Ni and 1.7 eV on Mn)", "starting_structure": "a calculated one from the Alexandria database"}, "values": {"gap_slope_with_pressure_meV_per_GPa": 7.9, "gap_slope_with_log_volume_eV": -1.34, "least_direct_gap_slope_with_log_volume_eV": -5.83, "log_moment_slope_with_log_volume": 0.22, "hydrostatic_bulk_modulus_GPa": 169}, "ground_state": {"method": "r²SCAN+U", "program": "dft", "energy_above_hull_meV_per_atom": 0, "band_gap_eV": 1.52, "band_gap_with_spin_orbit_eV": 1.51, "magnetic_order": "ferromagnetic"}, "notes_on_the_results": {"notes": ["With 2% less and more volume (steps of 0.02 in ln V), and the shape and atoms relaxed, in the same magnetic order, the pressure changes by +3.55 and −3.23 GPa, which is a bulk modulus of 169 GPa. Each 1% of volume changes a by 0.32%, b by 0.31% and c by 0.38%, and the angles too.", "The r²SCAN+U gap changes by +27 meV when squeezed and by −27 meV when stretched, so dE/d ln V is −1.34 eV and dE/dP is 7.9 meV per GPa.", "The least direct gap changes by +120 meV when squeezed and by −113 meV when stretched, so its dE/d ln V is −5.83 eV and its dE/dP is 34.4 meV per GPa.", "The integral of the spin density's size, which is 0.54 μB per atom, changes by −0.42% when squeezed and by +0.45% when stretched, so d ln m/d ln V is 0.22. The net moment doesn't change.", "Its elastic constants didn't settle whether the structure is mechanically stable, and these results are for it with its symmetry kept."]}, "run_times": {"this_property": ["r²SCAN+U relaxation in a fixed cell, 7 runs (10 atoms, 300 k-points, spin-polarised): from 72 s (3 steps) to 2.7 min (5 steps) on 16 vCPUs (Intel Xeon), summing to 13 min.", "r²SCAN+U single point with band energies, 3 runs (10 atoms, 300 k-points, spin-polarised): from 33 s (bands at 69 k-points) to 41 s (bands at 75 k-points) on 16 vCPUs (Intel Xeon), summing to 1.9 min.", "Together these used 4.0 vCPU-hours."]}}